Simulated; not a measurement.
{"formula": "Zn3GaAlSe6", "space_group": "R3", "property": "point defect", "of": {"defect": "Li on Zn's site"}, "method": {"name": "DD-RSH-CAM supercell at one k-point, with the atoms held where r²SCAN left them after a search in PBEsol, and corrected for its size", "program": "VASP 6.6.1, with our DFT code for the band gap and the permittivities, and pydefect 0.10.1 for the correction", "known_error": "Four deep acceptors' levels were 0.4 to 1.2 eV deeper than measured."}, "notes": ["Charges from +1 to −1 were calculated, in a supercell of 55 atoms whose images lie 10.2 Å apart. There, at one mean-value k-point, away from Γ, VASP relaxed nine defect structures with PBEsol, and then, with r²SCAN, the best at each charge that the defect held. A relaxation stops, often at its first step in the second functional, once it is predicted to gain under 4 meV more in the first or 8 meV in the second, and that gain is counted. One that runs out of steps may have up to 50 meV left. The size correction (after Kumagai and Oba) uses a static permittivity of 9.0 to 9.7 by axis.", "VASP then ran DD-RSH-CAM on four of the defect's structures and on the perfect cell, with the atoms held. Those are the states that were stable in r²SCAN or might become so, and the hybrid hasn't tested any other charge. The valence-band top is the perfect cell's highest level, moved by r²SCAN's step from its k-point to the true top, and the gap of 3.1 eV is DD-RSH-CAM's by our DFT code. DD-RSH-CAM's share of exact exchange falls from 100% at short range to 16% at long range, which is the inverse of the crystal's electronic permittivity, and is half way between at 0.4 Å.", "This Li has no valence electron left to give once the defect's charge is −1, so at +1 the further holes are on the host's atoms. Only the nearest neighbours are listed, so longer bonds may be left out.", "The remaining notes are on the crystal's structure and ground state.", "The gap in r²SCAN is typically 20 to 30% too narrow, by our tests."], "caution": "Some of these results are doubtful; see the notes after them.", "structure": {"cell": {"a": 6.867, "c": 19.354}, "sites": [["Zn", "9b", 0.0057, 0.3154, 0], ["Ga", "3a", 0, 0, 0.1647], ["Al", "3a", 0, 0, 0.5006], ["Se", "3a", 0, 0, 0.2907], ["Se", "3a", 0, 0, 0.6261], ["Se", "3a", 0, 0, 0.9478], ["Se", "9b", 0.0005, 0.3363, 0.127]], "relaxed_in": "r²SCAN", "starting_structure": "a calculated one, made by putting other elements into a structure from the Materials Project or the Crystallography Open Database and relaxing it with the learned potential PET-OMat"}, "values": {"host_band_gap_eV": 3.12, "stable_charges": [1, 0, -1], "further_charges_may_be_stable": true, "transition_levels": [{"charges": "+1/0", "above_valence_band_eV": 0.01, "below_conduction_band_eV": 3.12}, {"charges": "0/-1", "above_valence_band_eV": 0.8, "below_conduction_band_eV": 2.33}]}, "ground_state": {"method": "r²SCAN", "program": "our DFT code", "energy_above_hull_meV_per_atom": 22, "magnetic_order": "none"}, "notes_on_the_results": {"notes": ["As the Fermi level rises through the gap, the defect's charge goes from +1 to 0, then −1. (+1/0) lies 0.01 eV above the valence-band top and 3.12 eV below the conduction-band bottom. (0/−1) lies 0.80 eV above the valence-band top and 2.33 eV below the conduction-band bottom.", "Counting from the valence-band top, the study from r²SCAN's energies, in HSE06's gap of 2.6 eV, has (0/−1) at 0.83 eV. That puts (0/−1) 1.75 eV below HSE06's conduction-band bottom. That study's energy at a charge of 0 isn't plain r²SCAN's, whose self-interaction tends to spread a carrier. The trapped hole's energy is taken from its orbital, as calculated in the same structure without that carrier.", "At a charge of −1, it has 4 Se at 2.42 to 2.55 Å, where Zn had 4 Se at 2.37 to 2.52 Å. At a charge of 0, with one unpaired electron and 73% of the atoms' spin on one Se, it has 4 Se at 2.44 to 2.51 Å, where Zn had 4 Se at 2.37 to 2.52 Å, and lies 0.3 Å off the site. At a charge of +1, it has 4 Se at 2.39 to 2.57 Å, where Zn had 4 Se at 2.37 to 2.52 Å, and lies 0.7 Å off the site, and 2 Se atoms have moved 0.7 to 0.9 Å off their sites, and two Se have formed a bond of 2.42 Å.", "With self-interaction taken out, the study in r²SCAN traps a hole 0.83 eV from the valence-band top, at a charge of 0. Methods can differ by half an eV or more on such a carrier, even on one structure.", "No starting structure put a second hole into the first one's distortion, so a state with two may lie lower than any here, which would deepen its level or add one.", "The level (+1/0) lies so near the valence-band top that the charge +1 may not be stable."]}, "run_times": {"this_property": ["Our DFT code, r²SCAN DFPT permittivity and Born charges with their ground state (11 atoms, 4×4×4 k-mesh, further k-points of its own for the field's response): 50 s on 16 vCPUs (AMD EPYC).", "Our DFT code, RPA@r²SCAN dielectric matrix at one q-point with its ground state (11 atoms, 4 k-points, 1,099 empty bands, 150 eV screening cutoff): 46 s on 16 vCPUs (Intel Xeon).", "Our DFT code, DD-RSH-CAM single point (11 atoms, 50 k-points): 63 s on 16 vCPUs (AMD EPYC).", "Our DFT code, DD-RSH-CAM's screened stand-in single point with band energies (11 atoms, 50 k-points, bands at 2 k-points): 2.1 min on 16 vCPUs (AMD EPYC).", "Our DFT code, r²SCAN single point (11 atoms, 50 k-points): 6 s on 4 vCPUs (AMD EPYC).", "Our DFT code, HSE06 single point with band energies (11 atoms, 50 k-points, bands at 2 k-points): 2.1 min on 16 vCPUs (Intel Xeon).", "Our DFT code, r²SCAN single point with band energies (11 atoms, 81 k-points, bands at 4 k-points): 8 s on 4 vCPUs (AMD EPYC).", "Our DFT code, r²SCAN DFPT Γ-point phonons, permittivity and Born charges with their ground state (11 atoms, 4×4×4 k-mesh, further k-points of its own for the field's response): 84 s on 16 vCPUs (AMD EPYC).", "pydefect, finite-size charge corrections, 17 runs: 2 to 4 s each on 4 vCPUs, summing to 40 s.", "Its runs, timed or not, include those on the perfect crystal, and the semilocal search for the defect's structures."]}}